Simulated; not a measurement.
{"formula": "HfSiO4", "space_group": "I4_1/amd", "property": "point defect", "of": {"defect": "interstitial Si"}, "method": {"name": "r²SCAN supercell at one k-point, searched from several starting structures in PBEsol, corrected for its size, and set against HSE06's band edges", "program": "VASP 6.6.1, with our DFT code for the band edges and the permittivity, and pydefect 0.10.1 for the correction", "known_error": "This sort of defect wasn't checked systematically, but donors' levels deeper than 0.1 eV were 0.4 eV from measured ones on average, and anion vacancies' 0.6 eV; formation energies were 0.5 eV off for Schottky and Frenkel pairs, nearly all in halides, and a like calculation of neutral oxygen vacancies was 0.8 eV off."}, "notes": ["Each charge's spin was chosen in PBEsol, at a k-point that splits degenerate levels, so a higher one may be the true one. Only its likeliest places were calculated, so a lower one may have been missed. Only the nearest neighbours are listed, so longer bonds may be left out.", "The remaining notes are on the crystal's structure and ground state.", "The gap in r²SCAN is typically 20 to 30% too narrow, by our tests."], "caution": "Some of these results are doubtful; see the notes after them.", "structure": {"origin_choice": 2, "cell": {"a": 6.582, "c": 5.971}, "sites": [["Hf", "4a", 0, 0.75, 0.125], ["Si", "4b", 0, 0.25, 0.375], ["O", "16h", 0, 0.0654, 0.1949]], "relaxed_in": "r²SCAN", "starting_structure": "a measured one from the Crystallography Open Database"}, "values": {"stable_charges": null, "transition_levels": null, "formation_energy_with_fermi_level_at_valence_band_top_eV": null, "formation_energy_with_fermi_level_in_mid_gap_eV": null}, "ground_state": {"method": "r²SCAN", "program": "our DFT code", "energy_above_hull_meV_per_atom": 0, "magnetic_order": "none"}, "notes_on_the_results": {"notes": ["Charges from +4 to −4 were calculated, in a supercell of 96 atoms whose images lie 11.1 Å apart. There, at one mean-value k-point, away from Γ, VASP relaxed 41 defect structures with PBEsol, and then, with r²SCAN, the best at each charge that the defect held. A relaxation stops, often at its first step in the second functional, once it is predicted to gain under 4 meV more in the first or 8 meV in the second, and that gain is counted. One that runs out of steps may have up to 50 meV left. The size correction (after Kumagai and Oba) uses a static permittivity of 11.6.", "The band edges are HSE06's, by our DFT code, 7.2 eV apart. Aligned by the mean electrostatic potential, HSE06's valence-band top lies 0.81 eV below r²SCAN's, and its conduction-band bottom 0.50 eV above r²SCAN's, whose gap is 5.94 eV with the supercell's settings. These values leave out spin–orbit coupling, which hardly changes the ground state's gap. Unless it is said below, a deep level stays put while those edges move, so its depth changes by that edge's shift.", "The defect's levels aren't settled, since at a charge of +2 a run didn't finish or didn't settle.", "The study goes on without counting those runs of the defect, so none of the numbers below is settled. As the Fermi level rises through the gap, the defect's charge goes from +4 to +2, then 0, then −2, then −4. (+4/+2) lies 4.16 eV above the valence-band top and 3.08 eV below the conduction-band bottom. It takes more than one electron at once (negative U), and there the charge +3 lies 0.87 eV higher. (+2/0) lies 4.81 eV above the valence-band top and 2.43 eV below the conduction-band bottom. It takes more than one electron at once (negative U), and there the charge +1 lies 0.59 eV higher. (0/−2) lies 5.26 eV above the valence-band top and 1.99 eV below the conduction-band bottom. It takes more than one electron at once (negative U), and there the charge −1 lies 0.39 eV higher. (−2/−4) lies 6.13 eV above the valence-band top and 1.11 eV below the conduction-band bottom. It takes more than one electron at once (negative U), and there the charge −3 lies 0.32 eV higher.", "At a charge of +2, it has 4 O at 1.70 to 1.90 Å. At a charge of +4, it has 6 O at 1.75 to 1.82 Å. At a charge of 0, it has 3 O at 1.86 to 2.05 Å and 1 Si at 2.15 Å. At a charge of −2, it has 2 O at 2.05 Å and 2 Si at 2.18 Å. At a charge of −4, it has 2 Si at 2.18 to 2.30 Å, 3 Hf at 2.51 to 2.72 Å and 1 O at 2.64 Å, and one O atom has moved 1.3 Å away from it.", "Formation energy, not settled: 4.79 eV with the Fermi level in mid-gap (−9.70 eV at the valence-band top and 2.05 eV at the conduction-band bottom), under the conditions of growth that favour the defect most, with a chemical potential, counted from the element at 0 K, of 0.00 eV for Si, in equilibrium with elemental Si. Under the conditions that favour it least, it costs 7.10 eV more. Where the energy is below zero, the defect would form until it had moved the Fermi level.", "At a charge of −2 the defect can capture a hole from the valence-band top, which frees 4.87 eV. Its luminescence isn't settled, since its levels aren't, so these numbers are only for information. The atoms then move, by 2.1 amu^½ Å in mass-weighted distance, and give 1.14 eV to phonons, so the emission peaks at 3.73 eV. Of that relaxation, 0.34 eV is the correction for the cell's size, mostly for the ions' polarisation beyond it. The motion and its forces are only those within the cell. By the forces that set off that motion, the phonons' mean energy is 70 meV, and so the Huang–Rhys factor is 16. That makes the band 0.66 eV wide at half its height in the cold, and 0.71 eV at 300 K. The two states' parabolas cross 3.1 eV up, which is the classical barrier to capture without light. Any error in HSE06's gap passes into these energies. This capture is at the level (−1/−2), 4.87 eV above the valence-band top and 2.38 eV below the conduction-band bottom. That isn't among the levels above, since the state at a charge of −1 misses being stable by 0.39 eV where it comes nearest. In that state, with one unpaired electron and 40% of the atoms' spin on one Si, it has 2 O at 2.00 Å and 2 Si at 2.26 Å.", "At a charge of +2 at least one starting structure didn't settle, or rearranged the whole cell, and is left out."]}, "run_times": {"this_property": ["Our DFT code, r²SCAN single point (12 atoms, 4×4×4 k-mesh): 4 s on 4 vCPUs (AMD EPYC 9R45).", "Our DFT code, HSE06 single point with band energies (12 atoms, 45 k-points, bands at 6 k-points): 41 s on 16 vCPUs (AMD EPYC).", "Our DFT code, r²SCAN single point with band energies (12 atoms, 192 k-points, bands at 4 k-points): 10 s on 4 vCPUs (AMD EPYC).", "Our DFT code, r²SCAN DFPT Γ-point phonons, permittivity and Born charges with their ground state (12 atoms, 4×4×4 k-mesh, further k-points of its own for the field's response): 31 s on 4 vCPUs (AMD EPYC 9R45).", "pydefect, finite-size charge corrections, 43 runs: 2 to 3 s each on 4 vCPUs, summing to 1.8 min.", "Its runs, timed or not, include those on the perfect crystal, and any on an element, but not those behind its hull of competing phases."]}}